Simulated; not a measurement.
{"formula": "Ba8Au2Zn", "space_group": "P1", "property": "relaxed structure and formation energy", "method": {"name": "r²SCAN", "program": "dft", "known_error": "On alloys and other crystals with few anions or none in our tests, it missed measured formation enthalpies by 0.05 eV per atom and volumes by 1.5% on average. Its competing phases and elements may have used any of our builds. Put on one zero, their energies agreed within 0.13 meV per atom in nine of ten, but about one magnetic run in fifty ended in another state."}, "notes": ["The values with spin–orbit coupling rest on a further run, with no atom moved and the spins started along c. All the others leave it out.", "The hull is built from a list of measured and predicted phases of these elements, in the same method. Most of those were relaxed by a learned potential and then loosely by DFT, which in a few left the potential's cell as it was.", "In our tests the cohesive energies of 22 transition metals missed by 0.4 eV per atom on average, and a compound carries its elements' errors in proportion.", "The states at the Fermi level are averaged over about 0.1 eV.", "A label such as Ba1 counts that element's sites, in the structure's order.", "The formation energy is relative to bcc Ba, fcc Au and hcp Zn.", "Our list of phases has no other structure of this formula, so none was compared."], "caution": "Some of these results are doubtful; see the notes after them.", "values": {"formation_energy_eV_per_atom": -0.298, "energy_above_hull_meV_per_atom": 60, "cohesive_energy_eV_per_atom": 2.54, "band_gap_eV": 0.0, "states_at_fermi_level_per_eV_per_atom": 0.92, "unenhanced_sommerfeld_coefficient_mJ_per_K2_per_mol_of_atoms": 2.17, "density_g_per_cm3": 4.86, "volume_Å3_per_atom": 48.42, "magnetic_order": "ferromagnetic", "kind_of_order_is_decided_in_this_method": false, "net_moment_μB_per_formula_unit": 0.34, "formation_energy_with_spin_orbit_eV_per_atom": -0.299, "band_gap_with_spin_orbit_eV": 0.0, "states_at_fermi_level_with_spin_orbit_per_eV_per_atom": 0.92, "dimensions_of_bonding": 3, "is_polar": true, "nearest_neighbours_Å": {"Ba–Au": 3.22, "Ba–Zn": 3.31}, "neighbours": {"Ba1, Ba3 and Ba10": "2 Au at 3.36 to 3.44 Å, 1 Zn at 3.38 to 3.40 Å and 7 Ba at 3.71 to 4.52 Å", "Ba2, Ba4 and Ba9": "1 Au at 3.41 to 3.42 Å, 1 Zn at 3.43 to 3.46 Å (Au–Ba–Zn 82 to 162°) and 7 Ba at 4.09 to 4.59 Å", "Ba5, Ba7, Ba13 and Ba15": "2 Au at 3.22 to 3.52 Å, 1 Zn at 3.45 to 3.63 Å and 5 Ba at 3.99 to 4.24 Å", "Ba6": "2 Au at 3.32 and 3.57 Å (94° apart) and 1 Ba at 4.29 Å", "Ba8": "2 Au at 3.31 and 3.54 Å, 1 Zn at 3.51 Å and 7 Ba at 4.27 to 4.59 Å", "Ba11": "1 Zn at 3.31 Å, 2 Au at 3.40 and 3.45 Å and 4 Ba (1 at 3.71, 1 at 4.07 and 2 at 4.10 Å)", "Ba12": "1 Zn at 3.42 Å, 1 Au at 3.46 Å (Zn–Ba–Au 81°) and 5 Ba at 4.06 to 4.39 Å", "Ba14": "2 Au at 3.29 and 3.47 Å (97° apart) and 6 Ba at 4.37 to 4.65 Å", "Ba16": "2 Au at 3.28 and 3.48 Å, 1 Zn at 3.56 Å and 3 Ba (1 at 4.32, 1 at 4.35 and 1 at 4.40 Å)", "Au1, Au2, Au3 and Au4": "7 Ba at 3.22 to 3.57 Å", "Zn1 and Zn2": "7 Ba at 3.31 to 3.63 Å"}, "lowest_mixture_of_other_formulas": [{"formula": "Ba3Au", "space_group": "P6_322", "share_of_atoms": 0.727, "formation_energy_eV_per_atom": -0.436, "structure_is_from": "our own calculations"}, {"formula": "Ba2Zn", "space_group": "I4/mmm", "share_of_atoms": 0.273, "formation_energy_eV_per_atom": -0.149, "structure_is_from": "the Materials Project"}], "energy_above_that_mixture_meV_per_atom": 60}, "structure": {"cell": {"a": 7.94, "b": 8.439, "c": 16.467, "alpha": 97.76, "beta": 100.79, "gamma": 95.73}, "sites": [["Ba", "1a", 0, 0, 0], ["Ba", "1a", 0.0043, 0.4945, 0.6188], ["Ba", "1a", 0.3864, 0.8926, 0.5901], ["Ba", "1a", 0.3933, 0.3692, 0.9541], ["Ba", "1a", 0.4235, 0.0555, 0.3665], ["Ba", "1a", 0.4291, 0.5403, 0.2287], ["Ba", "1a", 0.4802, 0.3511, 0.714], ["Ba", "1a", 0.4896, 0.8602, 0.8507], ["Ba", "1a", 0.499, 0.0012, 0.1216], ["Ba", "1a", 0.5081, 0.5057, 0.4901], ["Ba", "1a", 0.8906, 0.3985, 0.085], ["Ba", "1a", 0.8952, 0.8917, 0.464], ["Ba", "1a", 0.9305, 0.5582, 0.8659], ["Ba", "1a", 0.9366, 0.0365, 0.7341], ["Ba", "1a", 0.9672, 0.8521, 0.2216], ["Ba", "1a", 0.9818, 0.3659, 0.3486], ["Au", "1a", 0.1813, 0.1871, 0.1949], ["Au", "1a", 0.2218, 0.7177, 0.3866], ["Au", "1a", 0.6904, 0.686, 0.6919], ["Au", "1a", 0.7315, 0.2152, 0.8845], ["Zn", "1a", 0.214, 0.2127, 0.5215], ["Zn", "1a", 0.6981, 0.7058, 0.0247]], "relaxed_in": "r²SCAN", "before_relaxation": {"source": "a calculated one from the Alexandria database", "space_group": "Cm", "cell": {"a": 10.033, "b": 14.533, "c": 7.558, "beta": 106.73}, "sites": [["Ba", "2a", 0, 0, 0], ["Ba", "2a", 0.2824, 0, 0.592], ["Ba", "4b", 0.1316, 0.2932, 0.7815], ["Ba", "4b", 0.3436, 0.3647, 0.4043], ["Ba", "4b", 0.4261, 0.1416, 0.1639], ["Au", "4b", 0.1397, 0.1819, 0.3014], ["Zn", "2a", 0.6534, 0, 0.0248]]}}, "notes_on_the_results": {"notes": ["DFT reaches this structure both by itself and after a learned potential has taken the relaxation's first steps. No distortion of lower symmetry was looked for, except any that an order of spins or orbitals brings, so the crystal may be unstable against one.", "The crystal's relaxation began in space group Cm with 11 atoms in the primitive cell, and didn't keep that symmetry.", "The magnetic order is undecided, since the orders that were compared may have ended in different structures or states. DFT often gives a metal weak moments that the real one lacks, so this one's may not be real."]}, "run_times": {"relaxation_and_ground_state": ["The learned potential PET-MAD, first guess at the structure, which DFT may not use (11 atoms): 14 s on 4 vCPUs (Intel Xeon).", "r²SCAN single point, 3 runs (11 atoms): from 21 s (80 k-points, light settings) to 1.7 min (24 k-points, spin-polarised) on 4 vCPUs (AMD EPYC), summing to 3.8 min.", "r²SCAN single point, 15 runs (spin-polarised, light settings): from 34 s (11 atoms, 80 k-points) to 9.8 min (22 atoms, 40 k-points) on 16 vCPUs, summing to 46 min.", "r²SCAN relaxation, 16 runs: from 19 s (11 atoms, 80 k-points, 6 steps) to 30 min (22 atoms, 50 k-points, spin-polarised, 12 steps) on 16 vCPUs, summing to 2.0 h.", "r²SCAN single point with band energies (22 atoms, 96 k-points, bands at 157 k-points, spin-polarised): 22 min on 16 vCPUs (Intel Xeon).", "r²SCAN single point with density of states (22 atoms, 24 k-points, 192-point k-mesh for the density of states, spin-polarised): 6.8 min on 16 vCPUs (Intel Xeon).", "r²SCAN+SOC single point with density of states (22 atoms, 24 k-points, 192-point k-mesh for the density of states): 15 min on 16 vCPUs (AMD EPYC).", "Together these used 56 vCPU-hours."]}}